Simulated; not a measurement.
{"fragment": "SiClF2", "formula": "SiClF2", "face": "IrSi(011)", "about": "Part of a network of reactions for the thermal atomic layer deposition of IrSi on itself. The slab was cut from the crystal at rev-vdW-DF2's lattice (a = 5.556, b = 3.295, c = 6.265 Å), and is 7.4 Å thick, with its lowest 50% of atoms held and Si outermost. In rev-vdW-DF2 it had the lowest surface energy, by only 1 to 3%, of 38 endings of 9 low-index faces that aren't polar, each in its smallest cell, at chemical potentials midway between those of the film's equilibria with its two neighbouring solids. In rev-vdW-DF2's tests of this slab with Cl, CO and an adatom, a finer k-mesh than the energies' moved an energy of adsorption by up to 0.03 eV (1.6%), and more held layers by 0.07 eV (4.1%), where the percentages are of those energies' mean size.", "method": "Plane-wave PAW DFT. rev-vdW-DF2 made the structures and vibrations, from starts that learned potentials proposed, and r²SCAN+rVV10, optB88-vdW and RPBE are single points on those structures. optB88-vdW is close kin to rev-vdW-DF2, so their agreement shows little, and RPBE has no dispersion, so it binds large fragments too weakly. A star marks what is adsorbed. Each fragment is alone in its cell on a clean face, where a film that grows is crowded and rough. Energies are electronic, with no zero-point energy unless they say so. The slab is Ir48Si48, with its lowest 48 atoms held, in a cell of 1.57 nm² by 22.5 Å, with a dipole correction. Its k-mesh is 2×2 shifted for structures and 2×2 shifted for energies, which are extrapolated from a Gaussian smearing of 0.2 eV. Each energy had a search for lower electronic states. rev-vdW-DF2's also tested for a magnet, and the other methods have spin only where it found one. Free molecules and solids were relaxed in rev-vdW-DF2 too, in cells and meshes of their own, and each method has one cutoff for them and the slab. Atoms count as bonded within 1.22 times the sum of their covalent radii plus 0.1 Å, and hollows of different stacking aren't told apart. Wavenumbers are with the slab held still, so by the reduced mass the stretch of a bond to one of its atoms is too low, by up to about half where that atom is much the lighter.", "search": "The learned potential PET-MAD relaxed 112 starts, which were made by docking it at random sites. It then tried 64 changes to the lowest. Another learned potential relaxed 144 more starts. DFT relaxed 5 of the proposed structures.", "known_errors": ["Against 9 binding energies of H, O and small molecules on Ru, Rh and Ir, derived from measurements, the mean absolute error was 0.33 eV (29% of the mean size) in rev-vdW-DF2, 0.49 (43%) in r²SCAN+rVV10, 0.33 (29%) in optB88-vdW and 0.29 (25%) in RPBE. In rev-vdW-DF2, all of them were too strong. RPBE's error is mostly that of NH₃ and two alkanes, which it binds too weakly or not at all. In rev-vdW-DF2, 7 differences between them of over 0.2 eV (0.61 on average) were 25% off, and 100% had the right sign. So rev-vdW-DF2 missed our pass mark (0.2 eV and 25%, with differences under 50% off and 85% right in sign). Trends between faces are barely tested. No measured case had a halogen, a precursor or a large ligand, or was on Mo or a compound.", "A random 75 early fragments were searched again, about three times as hard and from another seed. In rev-vdW-DF2 that found a state over 0.1 eV lower (3% of a mean formation energy) in 6 of them, by at most 0.8 eV. The larger ones among them had had about 50 to 65 starts on PET-MAD, where later ones have 112."], "first_starts_that_became_something_else_on_PET-MAD": {"SiF2* + Cl*": 13, "SiClF* + F*": 10, "SiCl* + 2 F*": 1}, "formation_energy_eV": {"reaction": "2 HF(g) + SiH4(g) + HCl(g) → SiClF2* + 3.5 H2(g)", "rev-vdW-DF2": -4.76, "r²SCAN+rVV10": -5.22, "optB88-vdW": -4.84, "RPBE": -3.71, "range": "1.51 eV, 33% of their mean size (0.46 eV without RPBE)", "signs": "agree"}, "in_rev-vdW-DF2": {"bonded": "Si to 1 Ir; Cl to 1 Si", "bonds_to_the_slab_Å": {"Si2–Ir(s)": [2.27], "Cl4–Si(s)": [2.37]}, "own_bonds_Å": {"F1–Si2": 1.6, "Si2–F3": 1.61, "Si2–Cl4": 2.26}, "bader_charge_e": 0.13, "bader_charges_e": {"F1": -0.85, "Si2": 2.54, "F3": -0.86, "Cl4": -0.7}, "work_function_eV": {"clean": 4.95, "with_it": 5.09}, "d_band_centre_of_the_bonded_atoms_when_clean_eV": -2.08, "largest_move_of_a_slab_atom_Å": 0.28, "wavenumbers_cm-1": "32 62 74 153 166 204 210 253 353 407 826 859", "poses_and_their_eV_above_it_on_the_structures_mesh": [["Si to 1 Ir; Cl to 1 Si", 0.0], ["Si to 1 Ir; Cl to 1 Si", 0.02], ["Si to 1 Ir", 0.1], ["Si to 1 Ir and 1 Si; F to 1 Si", 0.2]], "structure_Å": "F1 0.00 0.00 2.68; Si2 -0.14 -1.25 1.68; F3 0.82 -2.34 2.35; Cl4 -2.09 -2.09 2.42; Ir(s) -0.45 -0.88 -0.55; Si(s) -2.48 -2.07 0.08"}, "doubts": ["Some of these results are doubtful; see the notes after them."], "notes_on_the_results": {"doubts": ["In DFT 1 of its 5 starts didn't stay whole, and the lowest of those became SiF2* + Cl*, so this minimum may be a high and short-lived one, whose energy is no guide to how strongly the face binds it."]}, "run_times": ["a search for a fragment's poses with the learned potential PET-MAD (100 atoms): 548 s on 16 vCPUs (AMD EPYC).", "relaxations with a learned potential, and not DFT (100 atoms): 26 s on one shared H100.", "rev-vdW-DF2 relaxation of a slab, 6 runs (96 to 100 atoms): 55 to 179 s each on 16 vCPUs (AMD EPYC, Intel Xeon).", "rev-vdW-DF2 single point on a slab, with a search for lower electronic states, 3 runs (96 to 100 atoms): 24 to 895 s each on 16 vCPUs (AMD EPYC, Intel Xeon).", "r²SCAN+rVV10 single point on a slab, with a search for lower electronic states, 2 runs (96 to 100 atoms): 126 to 147 s each on 16 vCPUs (AMD EPYC).", "optB88-vdW single point on a slab, with a search for lower electronic states, 2 runs (96 to 100 atoms): 24 to 49 s each on 16 vCPUs (AMD EPYC, Intel Xeon).", "RPBE single point on a slab, with a search for lower electronic states, 2 runs (96 to 100 atoms): 22 to 25 s each on 16 vCPUs (AMD EPYC).", "rev-vdW-DF2 force constants of an adsorbate by finite differences in the DFT code (100 atoms): 349 s on 16 vCPUs (AMD EPYC)."]}